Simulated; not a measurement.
{"step": "SiI3CH2CHCH2* → SiI2CH2CHCH2* + I*", "face": "MnP-type RhSi(011)", "about": "Part of a network of reactions for the thermal atomic layer deposition of RhSi on itself. The slab was cut from the crystal at rev-vdW-DF2's lattice (a = 5.570, b = 3.107, c = 6.393 Å), and is 7.0 Å thick, with its lowest 50% of atoms held and Si outermost. In rev-vdW-DF2 it had the lowest surface energy of 38 endings of 9 low-index faces that aren't polar, each in its smallest cell, at chemical potentials midway between those of the film's equilibria with its two neighbouring solids. In rev-vdW-DF2's tests of this slab with Cl, CO and an adatom, a finer k-mesh than the energies' moved an energy of adsorption by up to 0.02 eV (1.2%), and more held layers by 0.05 eV (3.8%), where the percentages are of those energies' mean size. The film is taken to be this form of the crystal, though it may grow in another, or be amorphous.", "method": "Plane-wave PAW DFT in our DFT code. rev-vdW-DF2 made the structures and vibrations, from starts that learned potentials proposed, and r²SCAN+rVV10, optB88-vdW and RPBE are single points on those structures. optB88-vdW is close kin to rev-vdW-DF2, so their agreement shows little, and RPBE has no dispersion, so it binds large fragments too weakly. A star marks what is adsorbed. Each fragment is alone in its cell on a clean face, where a film that grows is crowded and rough. Energies are electronic, with no zero-point energy unless they say so. The slab is Rh48Si48, with its lowest 48 atoms held, in a cell of 1.58 nm² by 25 Å, with a dipole correction. Its k-mesh is 2×2 shifted for structures and 2×2 shifted for energies, which are extrapolated from a Gaussian smearing of 0.2 eV. Each energy had a search for lower electronic states. rev-vdW-DF2's also tested for a magnet, and the other methods have spin only where it found one. Wavenumbers are with the slab held still, so by the reduced mass the stretch of a bond to one of its atoms is too low, by up to about half where that atom is much the lighter. Reactants and products are each at their lowest found, and apart, from runs that aren't among those timed here. For a metal complex that any cycle doses, a whole silane, H2, O2, O3 and N2O, that is only among the forms in which it lands from the gas. Free molecules and solids were relaxed in rev-vdW-DF2 too, in cells and meshes of their own, and each method has one cutoff for them and the slab. Atoms count as bonded within 1.22 times the sum of their covalent radii plus 0.1 Å, and hollows of different stacking aren't told apart.", "search": "The learned potential PET-MAD began 18 scans and 40 guesses with the bonds half made, and refined the lowest, which it also tried at 24 other places. Another learned potential climbed from 32 copies of the lowest tops. DFT tried 5 of the lowest paths, and a lower one may exist. Moves between sites and conformers are taken to be faster than the step. One calculator jumped between all these structures, which is the likely cause of any warning on its trajectory's energy.", "known_errors": ["Against 15 barriers of small molecules on Ru, Rh, Ir and NiAl, derived from measurements (three are those of functionals that match molecular beams, one of them RPBE), the mean absolute error was 0.41 eV (46% of the mean size) in rev-vdW-DF2, 0.50 (55%) in r²SCAN+rVV10, 0.35 (39%) in optB88-vdW and 0.16 (18%) in RPBE. On average rev-vdW-DF2 put the 7 from the gas 0.56 eV (77%) too low, the 5 splittings on the surface 0.29 eV (31%) too low and the 3 recombinations 0.28 eV (22%) too high. In rev-vdW-DF2, 29 differences between them of over 0.2 eV (0.87 on average) were 58% off, and 86% had the right sign. So rev-vdW-DF2 missed our pass mark (0.2 eV and 25%, with differences under 50% off and 85% right in sign). RPBE met it. Trends between faces are barely tested. No measured case had a halogen, a precursor or a large ligand, or was on Mo or a silicide.", "A random 162 steps were searched again on PET-MAD alone, about three times as hard and from another seed. In rev-vdW-DF2 its top was over 0.1 eV lower (about 14% of a typical barrier) in 24, and that much higher in 11. Only 10 of the lower ones were converged saddles that lead to the products, and those were at most 0.5 eV lower.", "As a test of the program alone, VASP made r²SCAN+rVV10 single points on the same structures for 1099 steps of smaller fragments without spin. Its barriers differed from our DFT code's by a mean 0.004 eV (0.6% of their mean size), and by at most 0.03."], "outcome": "The top is a saddle that was converged on DFT's forces, with a negative curvature along its mode. DFT relaxations from its two sides gave the structures before and after it. Those could stop at 0.05 eV/Å, so either may be a shelf and no true minimum.", "top_above_the_reactants_eV": {"rev-vdW-DF2": 0.81, "r²SCAN+rVV10": 0.96, "optB88-vdW": 0.92, "RPBE": 1.2, "range": "0.39 eV, 40% of their mean size (0.15 eV without RPBE)"}, "top_above_the_free_molecule_eV": {"rev-vdW-DF2": -0.68, "r²SCAN+rVV10": -0.68, "optB88-vdW": -0.68, "RPBE": 1.19, "range": "1.87 eV, 232% of their mean size (0.00 eV without RPBE)", "signs": "differ, but only by RPBE's"}, "reaction_energy_eV": {"rev-vdW-DF2": -1.61, "r²SCAN+rVV10": -1.66, "optB88-vdW": -1.46, "RPBE": -1.04, "range": "0.62 eV, 43% of their mean size (0.20 eV without RPBE)", "signs": "agree"}, "rates": {"about": "By transition-state theory, at kT/h over the highest in free energy of the top and the two sides, with no tunnelling, diffusion or count of equivalent paths. Where two fragments meet, a constant is per site, and is to be multiplied by both coverages. The adsorbate's atoms vibrate harmonically on a rigid slab, with imaginary modes and those under 50 cm⁻¹ raised to that, which understates the entropy of what is loosely bound.", "°C": [200, 300, 400], "forward": {"rev-vdW-DF2_zero_point_change_to_the_top_eV": -0.04, "rev-vdW-DF2_prefactor_over_the_top_at_300_°C_per_s": "4.0e+12", "log10_rate_constant_per_s": {"rev-vdW-DF2": [4.4, 5.9, 6.9], "r²SCAN+rVV10": [2.8, 4.5, 5.8], "optB88-vdW": [3.3, 4.9, 6.1], "RPBE": [0.2, 2.4, 4.0], "range": [4.2, 3.5, 2.9], "range_without_RPBE": [1.6, 1.4, 1.1]}}, "backward": {"rev-vdW-DF2_zero_point_change_to_the_top_eV": -0.02, "rev-vdW-DF2_prefactor_over_the_top_at_300_°C_per_s": "4.8e+12", "log10_rate_constant_per_s": {"rev-vdW-DF2": [-12.8, -8.4, -5.2], "r²SCAN+rVV10": [-15.1, -10.2, -6.8], "optB88-vdW": [-12.4, -8.0, -4.9], "RPBE": [-11.0, -6.8, -3.9], "range": [4.1, 3.4, 2.9], "range_without_RPBE": [2.7, 2.2, 1.9]}}, "from_the_gas": {"about": "Of an ideal gas that is trapped at every collision, and then either leaves or takes this step, on 15 sites a nm².", "collisions_per_site_and_s_at_10_Pa": [3800.0, 3500.0, 3200.0], "log10_chance_per_collision": {"rev-vdW-DF2": [-0.5, -1.5, -2.3], "r²SCAN+rVV10": [-0.5, -1.5, -2.2], "optB88-vdW": [-0.5, -1.5, -2.3], "RPBE": [-20.3, -17.9, -16.3], "range": [19.8, 16.4, 14.1], "range_without_RPBE": [0.0, 0.0, 0.1]}}}, "in_rev-vdW-DF2": {"apart": {"SiI3CH2CHCH2*": "C to 1 Si (×2); I to 1 Rh", "SiI2CH2CHCH2*": "C to 1 Si (×2); Si to 2 Rh; I to 1 Si; I to 1 Rh", "I*": "I to 2 Rh and 1 Si"}, "along_the_path": {"before": {"eV_against_the_top_on_the_structures_mesh": -0.65, "parting_Si9–I11_Å": 2.51, "bonded": "C to 1 Rh; C to 1 Si; I to 1 Rh (×2)"}, "top": {"eV_against_the_top_on_the_structures_mesh": 0.0, "parting_Si9–I11_Å": 3.22, "bonded": "C to 1 Rh; C to 1 Si; I to 1 Rh and 1 Si (×2)"}, "after": {"eV_against_the_top_on_the_structures_mesh": -0.38, "parting_Si9–I11_Å": 5.83, "bonded": "C to 1 Rh; C to 1 Si; I to 1 Rh and 1 Si; I to 1 Si; I to 1 Rh"}}, "at_the_top": {"bonds_to_the_slab_Å": {"C1–Rh(s)": [2.21], "C4–Si(s)": [1.92], "I10–Rh(s)": [2.84], "I10–Si(s)": [3.08], "I11–Si(s)": [2.71], "I11–Rh(s)": [2.94]}, "own_bonds_Å": {"C1–C4": 1.52, "C4–C6": 1.53, "C6–Si9": 1.93, "Si9–I10": 2.64, "Si9–I12": 2.54}, "bader_charge_e": -1.0, "bader_charges_e": {"C1": -0.14, "C4": -0.58, "C6": -0.64, "Si9": 1.22, "I10": -0.25, "I11": -0.27, "I12": -0.44}, "work_function_eV": {"clean": 4.84, "with_it": 5.11}, "d_band_centre_of_the_bonded_atoms_when_clean_eV": -2.07, "largest_move_of_a_slab_atom_Å": 0.22, "wavenumbers_cm-1": "11i 22 33 38 53 63 67 85 89 130 176 203 214 284 303 363 381 527 602 668 731 863 930 997 1015 1058 1132 1151 1257 1373 1384 2876 2919 2943 2959 3038", "structure_Å": "C1 0.00 0.00 1.55; H2 1.08 -0.21 1.58; H3 -0.57 -0.81 2.02; C4 -0.35 1.40 2.01; H5 0.49 1.89 2.53; C6 -1.64 1.48 2.83; H7 -1.61 0.72 3.64; H8 -2.52 1.26 2.20; Si9 -2.05 3.10 3.78; I10 -1.36 5.05 2.14; I11 -4.86 3.35 2.22; I12 -0.24 3.16 5.56; Rh(s) -0.69 -0.36 -0.52; Si(s) -0.52 2.06 0.21; Rh(s) -1.26 4.21 -0.57; Si(s) 0.83 5.38 0.00; Rh(s) -5.43 2.66 -0.58; Si(s) -5.21 5.00 0.10"}}, "notes": ["SiI3CH2CHCH2* is taken as it lands from the gas, with no full bond from its Si to the slab. A form with one may be much lower, and may be the one in which it lands on another face."], "run_times": ["a search for a fragment's poses with the learned potential PET-MAD (108 atoms): 680 s on 16 vCPUs (AMD EPYC).", "a search for a step's saddles with the learned potential PET-MAD (108 atoms): 1,486 s on 16 vCPUs (AMD EPYC).", "rev-vdW-DF2 search for a saddle and its ends in our DFT code, with the learned potential PET-MAD choosing the steps, 2 runs (108 atoms): 704 to 2,333 s each on 16 vCPUs (AMD EPYC, Intel Xeon).", "rev-vdW-DF2 relaxation of a slab in our DFT code (96 atoms): 34 s on 16 vCPUs (AMD EPYC).", "rev-vdW-DF2 single point on a slab in our DFT code, with a search for lower electronic states, 3 runs (96 to 108 atoms): 30 to 273 s each on 16 vCPUs (AMD EPYC).", "r²SCAN+rVV10 single point on a slab in our DFT code, with a search for lower electronic states, 2 runs (96 to 108 atoms): 138 to 623 s each on 16 vCPUs (AMD EPYC, Intel Xeon).", "optB88-vdW single point on a slab in our DFT code, with a search for lower electronic states, 2 runs (96 to 108 atoms): 26 to 42 s each on 16 vCPUs (AMD EPYC).", "RPBE single point on a slab in our DFT code, with a search for lower electronic states, 2 runs (96 to 108 atoms): 19 to 29 s each on 16 vCPUs (AMD EPYC).", "searches for saddles and their ends with a learned potential, and not DFT (108 atoms): 32 s on one shared H100.", "rev-vdW-DF2 force constants of an adsorbate by finite differences in our DFT code, 2 runs (108 atoms): 2,534 to 2,870 s each on 16 vCPUs (Intel Xeon)."]}